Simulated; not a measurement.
{"formula": "Bi2OSF2", "space_group": "Pmc2_1", "property": "band gap", "method": {"name": "HSE06, without phonons or spin–orbit coupling, but for the values that name the coupling", "program": "dft", "known_error": "In our tests on 56 compounds of Tl, Pb or Bi, HSE06 without spin–orbit coupling missed the measured gap by 0.5 eV on average, and was usually too wide."}, "notes": ["HSE06's band edges were sought on its k-mesh, at points where the ground state's bands lie at or near their edges, and where its own levels pointed to a narrower gap. So a place that symmetry doesn't fix is usually taken from those bands, and is only rough.", "The change that spin–orbit coupling makes to the gap is from HSE06 made self-consistent with it.", "In our tests on 16 gaps under 4 eV, HSE06 with the coupling was 0.2 eV narrower than measured on average, and it can be 1 eV narrower in an ionic crystal.", "Coordinates of k are in the reciprocal axes of the conventional cell."], "structure": {"cell": {"a": 3.779, "b": 7.599, "c": 7.126}, "sites": [["Bi", "2a", 0, 0.1112, 0], ["Bi", "2b", 0.5, 0.3586, 0.3828], ["O", "2a", 0, 0.2002, 0.2902], ["S", "2b", 0.5, 0.1066, 0.6351], ["F", "2a", 0, 0.4381, 0.5828], ["F", "2b", 0.5, 0.3099, 0.0311]], "relaxed_in": "r²SCAN+rVV10", "starting_structure": "a calculated one from the Alexandria database"}, "values": {"band_gap_eV": 3.37, "gap_type": "indirect, but nearly direct", "valence_top_at": "zone-boundary point k = (0, 0.5, 0)", "conduction_bottom_at": "near k = (0, 0.4, 0)", "least_direct_gap_eV": 3.38, "least_direct_gap_at": "zone-boundary point k = (0, 0.5, 0)", "band_gap_with_spin_orbit_eV": 2.83, "gap_type_with_spin_orbit": "indirect", "least_direct_gap_with_spin_orbit_eV": 2.89}, "ground_state": {"method": "r²SCAN+rVV10", "program": "dft", "energy_above_hull_meV_per_atom": 64, "band_gap_eV": 2.78, "band_gap_with_spin_orbit_eV": 2.28, "magnetic_order": "none"}, "notes_on_the_results": {"notes": ["At their nearest, the two edges' k-points lie 0.09 Å⁻¹ apart."]}, "run_times": {"this_property": ["HSE06 single point with band energies, 2 runs (12 atoms): 32 s (45 k-points, bands at 4 k-points) and 37 s (54 k-points, bands at 9 k-points) on 16 vCPUs (AMD EPYC).", "HSE06+SOC single point with band energies (12 atoms, 45 k-points, bands at 4 k-points): 4.1 min on 16 vCPUs (AMD EPYC).", "Together these used 83 vCPU-minutes."]}}